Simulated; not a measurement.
{"formula": "Pd2GaAl2", "space_group": "P-3m1", "property": "relaxed structure and formation energy", "method": {"name": "r²SCAN", "program": "dft", "known_error": "On alloys and other crystals with few anions or none in our tests, it missed measured formation enthalpies by 0.05 eV per atom and volumes by 1.5% on average. Its competing phases and elements may have used any of our builds. Put on one zero, their energies agreed within 0.13 meV per atom in nine of ten, but about one magnetic run in fifty ended in another state."}, "notes": ["A learned potential took the relaxation's first steps, and DFT finished it. No distortion of lower symmetry was looked for, except any that an order of spins or orbitals brings, so the crystal may be unstable against one.", "The hull is built from a list of measured and predicted phases of these elements, in the same method. Most of those were relaxed by a learned potential and then loosely by DFT, which in a few left the potential's cell as it was.", "In our tests the cohesive energies of 22 transition metals missed by 0.4 eV per atom on average, and a compound carries its elements' errors in proportion.", "The states at the Fermi level are averaged over about 0.1 eV.", "The formation energy is relative to fcc Pd (ferromagnetic in r²SCAN, unlike the real metal; the moments lower that metal by about 10 meV per Pd atom), α-Ga and fcc Al.", "Our list of phases has no other structure of this formula, so none was compared."], "structure": {"cell": {"a": 4.218, "c": 5.185}, "sites": [["Pd", "2d", "1/3", "2/3", 0.161], ["Ga", "1a", 0, 0, 0], ["Al", "2d", "1/3", "2/3", 0.6456]], "relaxed_in": "r²SCAN", "before_relaxation": {"source": "a calculated one from the Alexandria database", "space_group": "P-3m1", "cell": {"a": 4.247, "c": 5.243}, "sites": [["Pd", "2d", "1/3", "2/3", 0.163], ["Ga", "1a", 0, 0, 0], ["Al", "2d", "1/3", "2/3", 0.6448]]}}, "values": {"formation_energy_eV_per_atom": -0.708, "energy_above_hull_meV_per_atom": 33, "cohesive_energy_eV_per_atom": 4.35, "band_gap_eV": 0.0, "states_at_fermi_level_per_eV_per_atom": 0.22, "unenhanced_sommerfeld_coefficient_mJ_per_K2_per_mol_of_atoms": 0.52, "density_g_per_cm3": 6.99, "volume_Å3_per_atom": 15.98, "magnetic_order": "none", "dimensions_of_bonding": 3, "is_polar": false, "nearest_neighbours_Å": {"Pd–Al": 2.51, "Pd–Ga": 2.57}, "neighbours": {"Pd": "5 Al (1 at 2.51, 3 at 2.63 and 1 at 2.67 Å), 3 Ga at 2.57 Å and 3 Pd at 2.95 Å", "Ga": "6 Pd at 2.57 Å and 6 Al at 3.05 Å", "Al": "5 Pd (1 at 2.51, 3 at 2.63 and 1 at 2.67 Å), 3 Al at 2.87 Å and 3 Ga at 3.05 Å"}, "lowest_mixture_of_other_formulas": [{"formula": "PdAl", "space_group": "P2_13", "share_of_atoms": 0.8, "formation_energy_eV_per_atom": -0.926, "structure_is_from": "the Materials Project"}, {"formula": "Ga", "share_of_atoms": 0.2}], "energy_above_that_mixture_meV_per_atom": 33}, "notes_on_the_results": {"notes": ["No lower state came from starting with parallel spins."]}, "run_times": {"relaxation_and_ground_state": ["The learned potential PET-MAD, first guess at the structure, which DFT may not use (5 atoms): 10 s on 4 vCPUs (Intel Xeon).", "r²SCAN single point, 5 runs (5 atoms): from 6 s (525 k-points, spin-polarised, light settings) to 10 s (1,152 k-points) on 4 vCPUs (AMD EPYC), summing to 39 s.", "r²SCAN relaxation (5 atoms, 525 k-points, 7 steps): 9 s on 4 vCPUs (AMD EPYC).", "r²SCAN relaxation (5 atoms, 1,152 k-points, 5 steps): 8 s on 16 vCPUs (AMD EPYC).", "r²SCAN single point with band energies (5 atoms, 800 k-points, bands at 330 k-points): 10 s on 4 vCPUs (AMD EPYC).", "Together these used 6.7 vCPU-minutes."]}}